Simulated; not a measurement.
{"formula": "Rb2SmPuTe4", "space_group": "P2/m", "property": "band gap", "method": {"name": "HSE06, without phonons or spin–orbit coupling", "program": "our DFT code", "known_error": "We have no test on such magnets, and in our tests on four magnetic dioxides of actinides HSE06 missed the measured gap by 0.3 eV on average."}, "notes": ["Whether the gap is direct is judged in the zone of the magnetic cell, which is twice as large as the crystal's primitive cell and folds its bands.", "Real 4f levels can lie within the gap, and absorb light below it.", "HSE06 with spin–orbit coupling isn't set up here for magnets.", "Spin–orbit coupling, which is left out, splits a partly filled f shell, and may change this gap markedly.", "The remaining notes are on the crystal's structure and ground state.", "Sm is calculated as trivalent, with its 4f electrons held in the core, so their moment and levels are left out. Its PAW file is pslibrary's, regenerated with an added f projector that was set by agreement with VASP.", "Sm's empty 4f level may really lie below the conduction band, and narrow the gap.", "A partly filled 5f shell has several states in r²SCAN, and a calculation can end in one that is up to 0.1 eV per atom above the lowest, with another gap and another ranking of the magnetic orders.", "The ground state's values with spin–orbit coupling are our DFT code's without it, plus the changes that VASP finds in r²SCAN, since our DFT code can't add it with our PAW files that hold 4f electrons in the core.", "r²SCAN+rVV10 can choose the wrong magnetic order, or give one to a crystal that really has none."], "caution": "The crystal's structure or ground state is in some doubt; see the notes after the results.", "values": {"band_gap_eV": 1.92, "gap_type": "direct", "least_direct_gap_eV": 1.92, "band_gap_with_spin_orbit_eV": null}, "structure": {"cell": {"a": 7.966, "b": 4.572, "c": 8.81, "beta": 107.46}, "sites": [["Rb", "1a", 0, 0, 0], ["Rb", "1e", 0.5, 0.5, 0], ["Sm", "1f", 0, 0.5, 0.5], ["Pu", "1g", 0.5, 0, 0.5], ["Te", "2m", 0.2336, 0, 0.7052], ["Te", "2n", 0.2638, 0.5, 0.2955]], "relaxed_in": "r²SCAN+rVV10", "starting_structure": "a calculated one from the Alexandria database"}, "ground_state": {"method": "r²SCAN+rVV10", "program": "our DFT code", "energy_above_hull_meV_per_atom": 0, "band_gap_eV": 0.81, "band_gap_with_spin_orbit_eV": 0.71, "magnetic_order_without_4f_moments": "antiferromagnetic"}, "notes_on_the_results": {"notes": ["The remaining notes are on the crystal's structure and ground state.", "The ground state's moments on plutonium are the spins alone, without the orbital moments that spin–orbit coupling brings. The real moments on plutonium, and their order, may be quite different, or they may vanish.", "The ground state's band edges weren't searched for again with spin–orbit coupling, so its gap with that may be too wide."]}, "run_times": {"this_property": ["Our DFT code, HSE06 single point with band energies, 2 runs (16 atoms, 16 k-points, spin-polarised): 16 min (bands at 4 k-points) and 24 min (bands at 5 k-points) on 32 vCPUs (Intel Xeon).", "Our DFT code, PBEsol+U single point, 2 runs (16 atoms, 6 k-points, spin-polarised): 14 to 46 s each on 4 vCPUs (AMD EPYC).", "Our DFT code, PBEsol+U search for the lowest filling of the orbitals (16 atoms, 6 k-points, spin-polarised, light settings): 2.0 min on 4 vCPUs (AMD EPYC).", "Together these used 21 vCPU-hours."]}}